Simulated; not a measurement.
{"formula": "Ir4Ge5", "space_group": "P-4c2", "property": "relaxed structure and formation energy", "method": {"name": "r²SCAN", "program": "our DFT code", "known_error": "On alloys and other crystals with few anions or none in our tests, it missed measured formation enthalpies by 0.05 eV per atom and volumes by 1.5% on average. Its competing phases and elements may have used one too. Put on one zero, their energies agreed within 0.13 meV per atom in nine of ten, but about one magnetic run in fifty ended in another state."}, "notes": ["A learned potential took the relaxation's first steps, and DFT finished it. No distortion of lower symmetry was looked for, except any that an order of spins or orbitals brings, so the crystal may be unstable against one.", "The values with spin–orbit coupling rest on a further run, with no atom moved. All the others leave it out. In our tests on six compounds, our DFT code and VASP differed by 0.01 eV per atom on average in the coupling's effect on the formation energy.", "The hull is built from a list of measured and predicted phases of these elements, in the same method. Most of those were relaxed by a learned potential and then loosely by DFT, which in a few left the potential's cell as it was.", "In our tests the cohesive energies of 22 transition metals missed by 0.4 eV per atom on average, and a compound carries its elements' errors in proportion.", "A label such as Ir1 counts that element's sites, in the structure's order.", "The formation energy is relative to fcc Ir and diamond Ge.", "Its band edges weren't searched for again with spin–orbit coupling, so its gap with that may be too wide. Its two gaps alone don't show whether spin–orbit coupling has inverted the bands.", "In an intermetallic compound, boride, carbide or silicide of a transition metal, the gap in r²SCAN can be too wide as well as too narrow."], "caution": "Some of these results are doubtful; see the notes after them.", "values": {"formation_energy_eV_per_atom": -0.355, "energy_above_hull_meV_per_atom": 0, "cohesive_energy_eV_per_atom": 5.68, "band_gap_eV": 0.22, "gap_is_direct": false, "least_direct_gap_eV": 0.33, "density_g_per_cm3": 12.85, "volume_Å3_per_atom": 16.25, "magnetic_order": "none", "formation_energy_with_spin_orbit_eV_per_atom": -0.33, "band_gap_with_spin_orbit_eV": 0.2, "least_direct_gap_with_spin_orbit_eV": 0.31, "dimensions_of_bonding": 3, "is_polar": false, "nearest_neighbours_Å": {"Ir–Ge": 2.4}, "neighbours": {"Ir1": "6 Ge (4 at 2.46 and 2 at 2.57 Å) [octahedron, angles 76 to 106°]", "Ir2": "8 Ge (4 at 2.44 and 4 at 3.06 Å) and 4 Ir at 3.00 Å", "Ir3 and Ir4": "6 Ge at 2.40 to 2.58 Å and 2 Ir at 2.92 to 3.00 Å", "Ir5": "6 Ge (2 at 2.43, 2 at 2.48 and 2 at 2.64 Å) and 2 Ir at 2.92 Å", "Ge1 and Ge3": "5 Ir at 2.44 to 2.64 Å and 1 Ge at 2.84 to 2.85 Å", "Ge2": "5 Ir (4 at 2.40 to 2.53 and 1 at 3.06 Å) and 2 Ge at 3.03 and 3.09 Å"}, "lowest_mixture_of_other_formulas": [{"formula": "IrGe", "space_group": "Pnma", "share_of_atoms": 0.722, "formation_energy_eV_per_atom": -0.335, "structure_is_from": "the Materials Project"}, {"formula": "Ir3Ge7", "space_group": "Im-3m", "share_of_atoms": 0.278, "formation_energy_eV_per_atom": -0.23, "structure_is_from": "the Materials Project"}], "energy_above_that_mixture_meV_per_atom": -49}, "structure": {"cell": {"a": 5.643, "c": 18.365}, "sites": [["Ir", "2a", 0, 0, 0.25], ["Ir", "2c", 0, 0, 0], ["Ir", "4h", 0.5, 0.5, 0.1361], ["Ir", "4i", 0, 0.5, 0.0557], ["Ir", "4i", 0, 0.5, 0.3237], ["Ge", "4e", 0.3222, 0.3222, 0.25], ["Ge", "8j", 0.1465, 0.2252, 0.6448], ["Ge", "8j", 0.1961, 0.341, 0.4445]], "relaxed_in": "r²SCAN", "before_relaxation": {"source": "a calculated one from the Materials Project", "space_group": "P-4c2", "cell": {"a": 5.649, "c": 18.371}, "sites": [["Ir", "2a", 0, 0, 0.25], ["Ir", "2c", 0, 0, 0], ["Ir", "4h", 0.5, 0.5, 0.1362], ["Ir", "4i", 0, 0.5, 0.0556], ["Ir", "4i", 0, 0.5, 0.3238], ["Ge", "4e", 0.3219, 0.3219, 0.25], ["Ge", "8j", 0.1466, 0.2249, 0.6447], ["Ge", "8j", 0.1963, 0.3409, 0.4445]]}}, "notes_on_the_results": {"notes": ["With a gap as narrow as this crystal's, r²SCAN can put the wrong valley lowest, as it does in Ge.", "Learned potentials relaxed some other structures of this formula and put them higher, and DFT didn't calculate them, so one may still be lower. The nearest is in space group P2_1/m, and is estimated to lie about 45 meV per atom higher.", "The relaxed crystal is itself among the listed phases, one from the Materials Project, and the Materials Project or the COD lists a sample in its space group.", "No moments survive from a start with parallel spins.", "The band gap is indirect, from a point near k = (0.12, 0.12, 0) to Γ. At their nearest, the two edges' k-points lie 0.20 Å⁻¹ apart. The least direct gap lies at Γ. Here k is in the reciprocal axes of the conventional cell."]}, "run_times": {"relaxation_and_ground_state": ["The learned potential PET-MAD, first guess at the structure, which DFT may not use (36 atoms): 15 s on 4 vCPUs (AMD EPYC).", "Our DFT code, r²SCAN single point, 3 runs (36 atoms): from 42 s (32 k-points, light settings) to 65 s (16 k-points, spin-polarised) on 4 vCPUs (AMD EPYC), summing to 2.6 min.", "Our DFT code, r²SCAN single point, 3 runs (36 atoms): from 21 s (32 k-points, spin-polarised, light settings) to 35 s (128 k-points) on 16 vCPUs (AMD EPYC), summing to 83 s.", "Our DFT code, r²SCAN relaxation (36 atoms, 32 k-points, 4 steps): 25 s on 16 vCPUs (AMD EPYC).", "Our DFT code, r²SCAN single point with band energies, 2 runs (36 atoms, 36 k-points): 30 s (bands at 16 k-points) and 45 s (bands at 43 k-points) on 16 vCPUs (AMD EPYC).", "Our DFT code, r²SCAN+SOC single point with band energies (36 atoms, 32 k-points, bands at 13 k-points): 1.9 min on 16 vCPUs (AMD EPYC).", "Together these used 91 vCPU-minutes."]}}